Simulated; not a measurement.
{"formula": "CaLa3Pt2", "space_group": "Pmc2_1", "property": "electric field gradients and quadrupole couplings", "method": {"name": "r²SCAN", "program": "dft", "known_error": "These runs use's own PAW data, which differ from the ground state's."}, "notes": ["The gradients are for atoms at rest. Vzz is the tensor's principal value of largest size. A coupling is the size of eQVzz/h, for the isotope's tabulated quadrupole moment Q (Stone, IAEA, INDC(NDS)-0833, 2021). A site's number counts its element's sites in the structure's order.", "Spin–orbit coupling is left out, which can move the gradients at and beside Pt. In our tests it moved some heavy elements' by next to nothing, and Bi's in Bi₂Se₃ by over half."], "caution": "Some of these results are doubtful; see the notes after them.", "structure": {"cell": {"a": 4.999, "b": 9.147, "c": 7.505}, "sites": [["Ca", "2a", 0, 0.0863, 0], ["La", "2a", 0, 0.3373, 0.3607], ["La", "2b", 0.5, 0.1573, 0.6505], ["La", "2b", 0.5, 0.4102, 0.0027], ["Pt", "2a", 0, 0.3394, 0.753], ["Pt", "2b", 0.5, 0.1687, 0.2517]], "relaxed_in": "r²SCAN", "starting_structure": "a calculated one from the Alexandria database"}, "values": {"sites": {"Ca": {"Vzz_1e21_V_per_m2": 0.71, "asymmetry": 0.69, "isotope": "43Ca", "quadrupole_coupling_size_MHz": 0.702, "highest_NQR_line_MHz": 0.143}, "La1": {"Vzz_1e21_V_per_m2": -6.56, "asymmetry": 0.21, "isotope": "139La", "quadrupole_coupling_size_MHz": 32.7, "highest_NQR_line_MHz": 6.97}, "La2": {"Vzz_1e21_V_per_m2": -7.1, "asymmetry": 0.32, "isotope": "139La", "quadrupole_coupling_size_MHz": 35.3, "highest_NQR_line_MHz": 7.49}, "La3": {"Vzz_1e21_V_per_m2": 2.79, "asymmetry": 0.39, "isotope": "139La", "quadrupole_coupling_size_MHz": 13.9, "highest_NQR_line_MHz": 2.93}, "Pt1": {"Vzz_1e21_V_per_m2": 11.8, "asymmetry": 0.62, "Vzz_axis": "at 21° to its shortest bond (to La)"}, "Pt2": {"Vzz_1e21_V_per_m2": 14.7, "asymmetry": 0.06, "Vzz_axis": "towards a neighbouring La"}}}, "ground_state": {"method": "r²SCAN", "program": "dft", "energy_above_hull_meV_per_atom": 27, "magnetic_order": "none"}, "notes_on_the_results": {"notes": ["By Löwdin's projections in the DFT code, Pt1's d orbitals hold 8.96 electrons, and dxy + dx²−y² − (dxz + dyz)/2 − dz² is +0.02, with z along the axis of Vzz; Pt2's d orbitals hold 8.96 electrons, and dxy + dx²−y² − (dxz + dyz)/2 − dz² is +0.04, with z along the axis of Vzz. These counts move charge from anions to cations, so they compare only between sites with like neighbours, and to about 0.03 electron. A positive imbalance makes Vzz more positive, but uneven p orbitals, which aren't counted, often outweigh it.", "The gradient at Pt1 and Pt2 is what is left of large parts that cancel.", "At Ca, La1, La2 and La3, a coarser mesh of k-points may change the gradient by up to a quarter, or by 0.04 × 10²¹ V/m² where it is small.", "We haven't compared a gradient at Pt1 and Pt2 with measurement, so the known error doesn't cover it."]}, "run_times": {"this_property": ["r²SCAN single point with electric field gradients (12 atoms, 540 k-points): 4.3 min on 4 vCPUs (Intel Xeon).", "r²SCAN single point with electric field gradients on a coarser k-mesh as a check (12 atoms, 280 k-points): 2.9 min on 4 vCPUs (Intel Xeon).", "r²SCAN single point (12 atoms, 280 k-points): 32 s on 16 vCPUs (AMD EPYC).", "Together these used 37 vCPU-minutes."]}}